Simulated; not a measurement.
{"film": "amorphous In–Ga–Zn oxide (In:Ga:Zn = 4:2:3)", "defect": "one added H", "method": "Plane-wave PAW DFT in VASP 6.6.1, with the potentials In_d, Ga_d_GW, Zn, O and H, at 450 eV, in a periodic amorphous cell of about 72 metal atoms, made self-consistent at the one k-point (¼, ¼, ¼). Each run begins with a rough one in PBEsol, which in a charged cell gives a BRMIX warning, as it starts from neutral atoms. Every run is a single point at a structure that r²SCAN relaxed in our DFT code, in a cell that a learned potential had quenched. A defect's structure is a minimum from a search about one site. It needn't be the lowest there, nor its charge the stable one. The cell has one defect for about 100 O, and a uniform background cancels any charge. Its O are matched to the perfect film's by the least movement, which also names any vacant site, and a distance from the defect is from the nearest of that site and its H. r²SCAN and LAK are meta-GGAs, and HSE06 is a screened hybrid. A quadrupole coupling, as NMR sees it, is C_Q = eQV_zz/h, where V_zz is the largest principal value in size of the electric field gradient at the nucleus, with the atoms at rest and no spin. η is that tensor's asymmetry, from 0 to 1, and near 1 the sign of C_Q means little. Q is 2.85783 for ²H, −25.58 for ¹⁷O, 772 for ¹¹⁵In, 107 for ⁷¹Ga and 122 for ⁶⁷Zn, in mb (Pyykkö, Mol. Phys. 116, 1328, 2018), the last good to 8%. The cores are frozen, so their polarisation is left out. The atoms described are any H, any hydroxyl's O, the nearest metal to any H on metal and, where electrons are trapped, the nearby metal or pair of metals whose spheres gain most s electrons in r²SCAN. Beside an H, those must also match the metals that hold the electrons in our DFT code. If that leaves no O or no metal, the most changed one is added, which is that within 4 Å whose 1s level the defect moves most, up or down. In, Ga and Zn count as bonded to O within 2.65, 2.35 and 2.5 Å, and to H within 2.45, 2.2 and 2.25, and H to O within 1.3.", "film's_making": "The film is modelled by 6 cubic, periodic and stoichiometric cells of 168 atoms, with no surface and no hydrogen of their own. A learned potential cooled each from a melt, at 10 K/ps from 1,900 to 700 K, at no pressure. 2 more of this film's cells were dropped for beginning to crystallise. r²SCAN relaxed the cells to zero pressure, though a cube keeps a shear stress of about 1 GPa, and aged them: it put a vacancy (neutral, and +2) or a proton at each O, or a hydride beside each metal atom, relaxed, undid that and relaxed again, and kept any form that was over 0.04 eV lower with no O–O or metal–metal bond. A wider search can still find lower ones. A sputtered or ALD film isn't made so, and its structure may differ.", "known_errors": "Against PySCF's r²SCAN with all electrons in 11 small molecules, the gradients at In, Ga and Zn were on average 10 to 12% too small with the usual potentials, and 2 to 4% with semicore ones, which free the next s and p shells. With either they were about 4% too small at O, and 3% too large at H. In four cells of amorphous InGaZnO₄, semicore potentials raised In's by 10%, Ga's by 9% and Zn's by 4%. No value here is corrected for that. In five defects' cells with the usual potentials, a cutoff of 600 eV or four k-points moved an element's in r²SCAN by under 1% on average. No larger cell was tried, and no second code has repeated a film.", "lab_check": "Against seven measured couplings of Zn, Ga and O in crystalline oxides and hydroxides, r²SCAN's median miss was 20%, which misses our bar of 15%, LAK's 20% and HSE06's 18%. r²SCAN's were 20 to 26% too small at three Ga, 43% at the one Zn, and up to 17% too large at three O. With semicore potentials, which we tried afterwards, its median miss was 18%. We found none at In or H, or in a film.", "series": "Quadrupole couplings: added H atoms in amorphous In–Ga–Zn oxide (In:Ga:Zn = 4:2:3)", "cell": {"name": "cell 1, site 120", "atoms_with_no_defect": "In32 Ga16 Zn24 O96", "side_Å": 12.83, "film's_density_g/cm³": 6.04}, "charge": "+1", "hydrogen_is": "a hydroxyl", "atoms_within_4_Å_of_the_defect_or_described_below,_by_their_numbers_in_this_cell,_xyz_in_Å": "H 168: 0.00 0.00 0.00; O 79: -0.77 -0.04 0.62; O 119: 1.07 -0.30 -1.39; Zn 57: -1.03 -2.00 0.66; Zn 64: -1.93 1.48 -0.12; Zn 48: -0.80 0.85 2.49; O 82: -2.15 -0.38 -1.87; O 120: -0.34 -2.70 -0.98; In 26: -0.34 -1.31 -2.56; Zn 53: 2.26 1.21 1.37; In 14: 0.99 1.58 -2.23; O 118: -1.06 2.15 -1.66; O 145: 2.60 -0.80 1.21; In 0: 2.70 -1.48 -0.77; O 109: 2.51 2.04 -0.47; O 114: -1.50 2.50 1.57; O 156: 0.93 1.72 2.73; O 108: -0.08 -2.99 1.97; O 91: -1.34 -0.80 3.34; O 164: -3.00 -2.17 0.64; O 154: -0.20 0.56 -3.82; Ga 45: -3.40 -1.50 -1.13", "about_this_form": ["A wider search in r²SCAN has since found a lower form at this site and charge."], "nuclei": [{"nucleus": "²H of atom 168", "is": "a hydroxyl's H", "neighbours_(and_how_many_O_each_metal_has)": "nearest O at 0.989 and 1.78 Å; its O has Zn at 1.98 Å (4 O), Zn at 2.05 Å (4 O), Zn at 2.06 Å (4 O)", "C_Q_MHz": {"r²SCAN": 0.221, "LAK": 0.22, "HSE06": 0.222}, "η": {"r²SCAN": 0.05, "LAK": 0.05, "HSE06": 0.05}}, {"nucleus": "¹⁷O of atom 79", "is": "a hydroxyl's O", "neighbours_(and_how_many_O_each_metal_has)": "Zn at 1.98 Å (4 O), Zn at 2.05 Å (4 O), Zn at 2.06 Å (4 O); H at 0.989 Å", "from_the_defect_Å": 0.99, "in_the_perfect_film": "Zn at 1.90 Å (4 O), Zn at 1.92 Å (4 O), Zn at 2.00 Å (4 O), Zn at 2.01 Å (5 O)", "moved_from_there_Å": 0.7, "in_the_perfect_film_in_r²SCAN": {"C_Q_MHz": -2.55, "η": 0.72}, "C_Q_MHz": {"r²SCAN": -5.25, "LAK": -5.52, "HSE06": -5.32}, "η": {"r²SCAN": 0.68, "LAK": 0.61, "HSE06": 0.68}}, {"nucleus": "⁶⁷Zn of atom 64", "is": "the most changed metal within 4 Å", "neighbours": "O at 1.90, 2.00, 2.02 and 2.05 Å; nearest metal Zn at 2.91 Å", "from_the_defect_Å": 2.43, "in_the_perfect_film": "O at 1.90, 1.92, 2.02 and 2.05 Å; nearest metal Zn at 2.91 Å", "moved_from_there_Å": 0.04, "in_the_perfect_film_in_r²SCAN": {"C_Q_MHz": 22.8, "η": 0.79}, "C_Q_MHz": {"r²SCAN": 20.6, "LAK": 21.2, "HSE06": 21.1}, "η": {"r²SCAN": 0.54, "LAK": 0.54, "HSE06": 0.55}}], "other_atoms_within_4_Å": {"columns": "the atom (and its neighbours), its distance from the defect in Å, C_Q in MHz in the perfect film in r²SCAN, the same here in r²SCAN, LAK and HSE06, and η here in r²SCAN", "rows": ["O 119 (In3) 1.78 4.37 2.95 2.65 3.20 0.69", "Zn 57 (4 O) 2.34 30.0 10.4 10.5 10.6 0.85", "Zn 48 (4 O, was 5 O) 2.75 -11.3 -22.4 -22.7 -23.4 0.82", "O 82 (In2Ga) 2.87 4.57 4.08 3.83 4.29 0.72", "O 120 (InGaZn) 2.89 -3.40 -3.21 -3.02 3.41 0.98", "In 26 (5 O) 2.90 -218 -242 -240 -255 0.83", "Zn 53 (4 O) 2.90 -12.0 -10.9 -11.1 -11.3 0.78", "In 14 (6 O) 2.91 -308 -261 -260 -274 0.37", "O 118 (In2Zn2) 2.92 -1.25 -1.24 -1.17 -1.32 0.96", "O 145 (In3Zn) 2.97 2.70 2.94 2.71 3.10 0.77", "In 0 (5 O) 3.17 270 234 231 246 0.82", "O 109 (In2Zn2) 3.27 2.01 2.13 2.07 2.10 0.15", "O 114 (In2Zn2) 3.31 2.29 2.31 2.17 2.45 0.44", "O 156 (InZn3) 3.36 -3.45 -3.14 -3.04 -3.12 0.39", "O 108 (InGa2Zn) 3.58 -2.29 -2.32 -2.28 -2.37 0.94", "O 91 (GaZn2, was InGaZn2) 3.68 -2.95 4.63 4.49 4.66 0.65", "O 164 (GaZn3) 3.76 3.61 3.94 3.76 4.05 0.49", "O 154 (In3Zn) 3.87 -2.53 -2.54 -2.39 -2.60 0.69", "Ga 45 (4 O) 3.88 -8.4 -10.2 10.3 10.6 0.99"]}, "run_times": ["r²SCAN ground state, with core levels and field gradients, in VASP, 2 runs (168 to 169 atoms): 425 to 623 s each on 16 vCPUs (AMD EPYC, Intel Xeon).", "LAK ground state, with core levels and field gradients, in VASP (169 atoms): 905 s on 16 vCPUs (AMD EPYC).", "HSE06 ground state, with core levels and field gradients, in VASP (169 atoms): 3,083 s on 16 vCPUs (Intel Xeon)."]}